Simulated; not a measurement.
{"formula": "NaMnTeO6", "space_group": "P-31c", "property": "band gap", "method": {"name": "HSE06, without phonons or spin–orbit coupling, but for the values that name the coupling", "program": "dft", "known_error": "In our tests on 44 magnetic insulators of 3d metals, HSE06 missed the measured gap, mostly an edge of absorption, by 0.7 eV on average, and was usually too wide."}, "notes": ["The least direct gap is taken within one spin.", "HSE06's band edges were sought on its k-mesh, at points where the ground state's bands lie at or near their edges, and where its own levels pointed to a narrower gap. So a place that symmetry doesn't fix is usually taken from those bands, and is only rough.", "HSE06 can hold up moments and open a false gap in a compound that is really a metal, as many with one d electron or a mixed valence are.", "That is with the moments along c, and is only an estimate, since a magnet's band edges may be other states in the two methods.", "Coordinates of k are in the reciprocal axes of the conventional cell.", "The remaining notes are on the crystal's structure and ground state.", "r²SCAN can choose the wrong magnetic order, or give one to a crystal that really has none."], "caution": "The crystal's structure or ground state is in some doubt; see the notes after the results.", "values": {"band_gap_eV": 0.96, "gap_type": "indirect, but nearly direct", "valence_top_at": "M", "conduction_bottom_at": "near k = (0.33, 0, 0)", "least_direct_gap_eV": 0.98, "least_direct_gap_at": "M", "band_gap_with_spin_orbit_eV": 0.96}, "structure": {"cell": {"a": 5.025, "c": 10.287}, "sites": [["Na", "2b", 0, 0, 0], ["Mn", "2c", "1/3", "2/3", 0.25], ["Te", "2d", "2/3", "1/3", 0.25], ["O", "12i", 0.0102, 0.3845, 0.1468]], "relaxed_in": "r²SCAN", "starting_structure": "a calculated one from the Alexandria database"}, "ground_state": {"method": "r²SCAN", "program": "dft", "energy_above_hull_meV_per_atom": 102, "band_gap_eV": 0.08, "band_gap_with_spin_orbit_eV": 0.08, "magnetic_order": "ferromagnetic", "kind_of_order_is_decided_in_this_method": false}, "notes_on_the_results": {"notes": ["At their nearest, the two edges' k-points lie 0.24 Å⁻¹ apart.", "Both edges belong to the majority spin.", "Spin–orbit coupling doesn't change the gap in r²SCAN on this structure, and so is taken not to change HSE06's.", "The coupling changes the ground state's gap by at most a third, and on average narrows its direct gaps by under a third of the least one, so the bands are taken not to be inverted by it.", "The remaining notes are on the crystal's structure and ground state.", "The magnetic order is undecided, since the lowest states are too close to rank with confidence.", "A distortion to a lower symmetry strains the crystal by up to 1.8% and shifts atoms by up to 0.05 Å, which is averaged out in the structure that is given."]}, "run_times": {"this_property": ["HSE06 single point with band energies, 3 runs (18 atoms, 30 k-points, spin-polarised): from 59 s (bands at 4 k-points) to 1.7 min (bands at 8 k-points) on 16 vCPUs (Intel Xeon), summing to 3.7 min.", "PBEsol+U single point, 6 runs (18 atoms, 12 k-points, spin-polarised): 10 to 15 s each on 4 vCPUs (Intel Xeon), summing to 78 s.", "PBEsol+U search for the lowest filling of the orbitals (18 atoms, 12 k-points, spin-polarised, light settings): 40 s on 4 vCPUs (Intel Xeon).", "Together these used 67 vCPU-minutes."]}}